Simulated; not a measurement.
{"formula": "K3TlCl6", "space_group": "P2_1/c", "property": "orbital make-up of the electronic states", "method": {"name": "r²SCAN+rVV10, with Löwdin's projections of the states", "program": "our DFT code", "known_error": "In our tests on 61 crystals, our DFT code and VASP agreed within 0.05 eV on a centre and 1 point on a share nine times in ten, but another choice of orbitals often changes a share by 10 to 60% of itself, and typically moves a centre by 0.1 eV, or by 0.3 for an early metal's d and 0.7 for a metal's p."}, "notes": ["Our DFT code projects the states on free atoms' orbitals, made orthogonal by Löwdin's method, and our own script averages over energy, so counts and shares are approximate.", "A shell's centre is the mean energy of the middle 80% of its filled states, over all its element's atoms, and its marks are the means around their 10% and 90% points. Its count includes its share of the bonds, so a formally empty shell has one too.", "Energies are from the valence-band top, and states are counted down to −17 eV. A shell may have gaps between its marks, so its centre is a mean and needn't be a level. Weight in a distant band can pull a mark far out, and the centre too.", "The shares of the highest filled and the lowest empty state are means over any states that are degenerate with them. Those within 0.3 eV can differ, since a flatter band nearby can outweigh that state.", "The rest of the states lies in shells that aren't named, such as most elements' outer s, or in no orbital, as between the atoms. Most metals' empty p shells aren't projected on, so their neighbours' counts and shares take in part of that weight.", "These states are calculated without spin–orbit coupling, which would split Tl 6p.", "The remaining notes are on the crystal's structure and ground state.", "The gap of a halide in r²SCAN+rVV10 is typically 25 to 35% too narrow, by our tests."], "values": {"filled_shells": {"K 3p": {"electrons_per_atom": 6.0, "centre_eV": -10.93, "lower_mark_eV": -11.0, "upper_mark_eV": -10.9}, "Tl 6s": {"electrons_per_atom": 1.0, "centre_eV": -5.25, "lower_mark_eV": -12.2, "upper_mark_eV": -4.6}, "Tl 6p": {"electrons_per_atom": 1.3, "centre_eV": null, "lower_mark_eV": null, "upper_mark_eV": -1.9}, "Cl 3p": {"electrons_per_atom": 5.6, "centre_eV": -0.74, "lower_mark_eV": -2.2, "upper_mark_eV": -0.1}}, "shares_within_0.3_eV_of_the_valence_band_top_percent": {"Cl 3p": 98, "the rest": 2}, "shares_within_0.3_eV_of_the_conduction_band_bottom_percent": {"Cl 3p": 47, "Tl 6s": 44, "the rest": 9}, "shares_of_the_highest_filled_state_percent": {"Cl 3p": 99, "the rest": 1}, "shares_of_the_lowest_empty_state_percent": {"Cl 3p": 41, "Tl 6s": 39, "the rest": 20}}, "structure": {"cell": {"a": 7.176, "b": 7.871, "c": 12.504, "beta": 123.5}, "sites": [["K", "2a", 0, 0, 0], ["K", "4e", 0.2126, 0.0877, 0.7478], ["Tl", "2d", 0.5, 0, 0.5], ["Cl", "4e", 0.1471, 0.1696, 0.4448], ["Cl", "4e", 0.2699, 0.716, 0.4286], ["Cl", "4e", 0.4017, 0.0509, 0.2698]], "relaxed_in": "r²SCAN+rVV10", "starting_structure": "a calculated one from the Open Quantum Materials Database"}, "ground_state": {"method": "r²SCAN+rVV10", "program": "our DFT code", "energy_above_hull_meV_per_atom": 16, "magnetic_order": "none"}, "notes_on_the_results": {"notes": ["Part of Tl 6p lies far down, among the s bands, which pull its lower mark down to −13.3 eV, and can pull its centre too, which comes out at −6.26 eV, so neither is given as a value.", "The highest energy at which K 3p holds most of the states is −10.78 eV, and the next band begins 1.10 eV above that.", "The remaining notes are on the crystal's structure and ground state.", "The crystal lies 16 meV per atom above another structure of this formula, one built by analogy with a form of K₃YCl₆, in space group P2_1/c too but with its atoms arranged differently."]}, "run_times": {"this_property": ["Our DFT code, r²SCAN+rVV10 single point with density of states (20 atoms, 48 k-points, 336-point k-mesh for the density of states): 47 s on 16 vCPUs (AMD EPYC)."]}}